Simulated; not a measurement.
{"formula": "LiSr2Ge3", "space_group": "Fddd", "property": "electric field gradients and quadrupole couplings", "method": {"name": "r²SCAN", "program": "dft", "known_error": "In our tests on 74 crystals, 83 quadrupole couplings of various elements lay typically 10% from the measured ones, and within 25% four times in five, though small ones can be far off."}, "notes": ["The gradients are for atoms at rest. Vzz is the tensor's principal value of largest size. A coupling is the size of eQVzz/h, for the isotope's tabulated quadrupole moment Q (Stone, IAEA, INDC(NDS)-0833, 2021). A site's number counts its element's sites in the structure's order."], "caution": "Some of these results are doubtful; see the notes after them.", "structure": {"origin_choice": 2, "cell": {"a": 8.66, "b": 15.054, "c": 18.381}, "sites": [["Li", "16f", 0.125, 0.2922, 0.125], ["Sr", "16g", 0.125, 0.125, 0.0011], ["Sr", "16g", 0.125, 0.125, 0.5034], ["Ge", "16f", 0.125, 0.4588, 0.125], ["Ge", "32h", 0.1231, 0.292, 0.8776]], "relaxed_in": "r²SCAN", "starting_structure": "a calculated one from the Materials Project"}, "values": {"sites": {"Li": {"Vzz_1e21_V_per_m2": 0.21, "asymmetry": 0.05, "Vzz_axis": "along c", "isotope": "7Li", "quadrupole_coupling_size_MHz": 0.201, "highest_NQR_line_MHz": 0.101}, "Sr1": {"Vzz_1e21_V_per_m2": -1.26, "asymmetry": 0.21, "isotope": "87Sr", "quadrupole_coupling_size_MHz": 9.32, "highest_NQR_line_MHz": 1.55}, "Sr2": {"Vzz_1e21_V_per_m2": -1.0, "asymmetry": 0.98, "isotope": "87Sr", "quadrupole_coupling_size_MHz": 7.35, "highest_NQR_line_MHz": 1.12}, "Ge1": {"Vzz_1e21_V_per_m2": 5.85, "asymmetry": 0.01, "isotope": "73Ge", "quadrupole_coupling_size_MHz": 27.7, "highest_NQR_line_MHz": 4.62}, "Ge2": {"Vzz_1e21_V_per_m2": 6.11, "asymmetry": 0.33, "isotope": "73Ge", "quadrupole_coupling_size_MHz": 29.0, "highest_NQR_line_MHz": 4.78}}}, "ground_state": {"method": "r²SCAN", "program": "dft", "energy_above_hull_meV_per_atom": 0, "magnetic_order": "none"}, "notes_on_the_results": {"notes": ["Among the atoms of Li, Vzz lies along 2 different directions.", "At Sr1, Sr2, Ge1 and Ge2, a coarser mesh of k-points may change the gradient by up to a quarter, or by 0.04 × 10²¹ V/m² where it is small.", "Where the asymmetry is near 1, Vzz's sign and axis say little.", "The remaining notes are on the crystal's structure and ground state.", "The ground state's bands, in r²SCAN, touch or overlap only slightly, and that functional can close a real gap."]}, "run_times": {"this_property": ["r²SCAN single point with electric field gradients, 2 runs (24 atoms): 24 s (192 k-points) and 41 s (360 k-points) on 16 vCPUs (Intel Xeon)."]}}